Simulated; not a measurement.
{"formula": "Y3WO6(BO3)", "space_group": "P6_3", "property": "large polarons", "method": {"name": "r²SCAN, by Fröhlich's model and Feynman's solution of it, from the band masses, the Born charges and the vibrations at Γ", "program": "dft", "known_error": "In our tests on six simple semiconductors and halides, the electrons' coupling lay within 20% of the value that follows from measurements in five (listed by Devreese, arXiv:cond-mat/0004497) and was half of it in CuCl (whose measured phonon we took from memory), and holes, edges of d or f bands and compounds of Pb, Bi or Po weren't tested."}, "notes": ["Spin–orbit coupling is left out. Where an edge is made of the levels of W, other than s levels, it can change that carrier's mass severalfold, and the other values change with the mass.", "Masses are in electron masses, at the polar phonons' energy from each band edge, and α is the Fröhlich coupling. The model leaves out short-range forces, which can trap a carrier whatever its α.", "The remaining notes are on the crystal's structure and ground state.", "In a wide-gap oxide of Ti, V, Nb, Ta, Mo or W, the gap in r²SCAN is typically 0 to 15% below the measured edge of absorption, by our tests."], "caution": "Some of these results are doubtful; see the notes after them.", "structure": {"cell": {"a": 8.467, "c": 5.341}, "sites": [["Y", "6c", 0.0822, 0.3579, 0], ["W", "2b", "1/3", "2/3", 0.4587], ["B", "2a", 0, 0, 0.3329], ["O", "6c", 0.0556, 0.1819, 0.3424], ["O", "6c", 0.1331, 0.6175, 0.2252], ["O", "6c", 0.1982, 0.733, 0.6668]], "relaxed_in": "r²SCAN", "starting_structure": "a guess, made by putting other elements into another crystal's structure, and relaxing or resizing it with learned potentials"}, "values": {"electron_frohlich_coupling": 4.33, "electron_polaron_binding_meV": 322, "electron_polaron_mass_m_e": 9.0, "hole_frohlich_coupling": null, "hole_polaron_binding_meV": null, "hole_polaron_mass_m_e": null, "mean_longitudinal_polar_phonon_meV": 70}, "ground_state": {"method": "r²SCAN", "program": "dft", "energy_above_hull_meV_per_atom": 9, "magnetic_order": "none"}, "notes_on_the_results": {"notes": ["ε∞ is 4.09 and ε₀ is 15.2, and 1/ε∞ − 1/ε₀, as a mean over directions, is 0.179. The longitudinal polar modes that screen most lie between 35 and 105 meV. One mean stands for them only roughly.", "Electrons, at Γ: the conductivity mass is 2.9, and α uses ⟨√m⟩² = 2.9. Summed over the polar modes, α is 4.33, and with a mean phonon of 70 meV the length √(ħ/2mω) is 4.4 Å. The polaron is bound by 322 meV, and its mass is 9.0. So heavy a carrier, with so short a length, may really be a small polaron, which this model doesn't describe.", "Holes, at M: the conductivity mass is 3.8, and α uses ⟨√m⟩² = 3.5. Summed over the polar modes, α is 4.77, and with a mean phonon of 70 meV the length √(ħ/2mω) is 4.0 Å. The polaron is bound by 358 meV, and its mass is 22. With the band's anisotropy, the coupling adds to the polaron's mass, to first order, as α = 6.47 would in a round band. By direction and band, the masses run from about 1.3 to 15 or more, so one mass stands for them only roughly. The polaron's mass is unsure, since at so strong a coupling it rises steeply with any error in α, and the carrier may trap itself. None of these numbers for the holes counts as a value, since in some directions their band turns back short of the energy at which its mass is fitted, so that the fitted masses jump from one direction to the next.", "Each band within 0.12 eV of an edge is calculated out to 0.4 Å⁻¹ from it, and interpolated smoothly between the calculated directions. The conductivity mass is from the carriers' mean squared speed in those bands, by Boltzmann's weights. Their kT is set to two fifths of the phonons' energy, so that a parabolic band's current would be carried at that energy.", "For the coupling and the range of masses, a band is taken as a parabola in each direction, which understates α and the polaron's mass where it flattens further out. Where it doesn't reach the phonons' energy, the parabola is fitted where it comes nearest to that, and is rough. In the coupling, a split-off band counts by its Boltzmann factor at 300 K, or is left out if it's over 0.04 eV away and flat in some direction. A polaron's mass is the conductivity mass times the factor that Feynman's whole solution gives for the ellipsoid that best fits its band."]}, "run_times": {"this_property": ["r²SCAN DFPT Γ-point phonons, permittivity and Born charges with their ground state (28 atoms, 45 k-points, further k-points of its own for the field's response): 89 s on 16 vCPUs (AMD EPYC).", "r²SCAN single point with band energies, 2 runs (28 atoms, 45 k-points): 14 s (bands at 49 k-points) and 16 s (bands at 91 k-points) on 16 vCPUs (AMD EPYC).", "r²SCAN single point with band energies (28 atoms, 45 k-points, bands at 4 k-points): 28 s on 4 vCPUs (Intel Xeon).", "Together these used 34 vCPU-minutes."]}}